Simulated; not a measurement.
{"formula": "Ba(PF6)F", "space_group": "P-1", "property": "point defect", "of": {"defect": "K on Ba's site"}, "method": {"name": "HSE06 supercell at one k-point, with the atoms held where r²SCAN left them after a search in PBEsol, and corrected for its size", "program": "VASP 6.6.1, with our DFT code for the band gap and the permittivities, and pydefect 0.10.1 for the correction", "known_error": "Only two deep acceptors' levels were checked, which were 0.06 and 0.13 eV deeper than measured; it binds localised holes less deeply than our study in r²SCAN, by up to 2 eV in the widest gaps."}, "notes": ["Charges from +1 to −1 were calculated, in a supercell of 90 atoms whose images lie 10.7 Å apart. There, at one mean-value k-point, away from Γ, VASP relaxed ten defect structures with PBEsol, and then, with r²SCAN, the best at each charge that the defect held. A relaxation stops, often at its first step in the second functional, once it is predicted to gain under 4 meV more in the first or 8 meV in the second, and that gain is counted. One that runs out of steps may have up to 50 meV left. The size correction (after Kumagai and Oba) uses a static permittivity of 6.5 to 7.9 by axis.", "Only the nearest neighbours are listed, so longer bonds may be left out.", "The remaining notes are on the crystal's structure and ground state.", "The gap of a halide in r²SCAN is typically 25 to 35% too narrow, by our tests."], "caution": "Some of these results are doubtful; see the notes after them.", "values": {"host_band_gap_eV": 8.68, "stable_charges": [0, -1], "further_charges_may_be_stable": true, "transition_levels": [{"charges": "0/-1", "above_valence_band_eV": 1.43, "below_conduction_band_eV": 7.26}]}, "structure": {"cell": {"a": 4.705, "b": 7.306, "c": 7.516, "alpha": 106.23, "beta": 102.12, "gamma": 90.3}, "sites": [["Ba", "2i", 0.1691, 0.3317, 0.2772], ["P", "2i", 0.3576, 0.1907, 0.7951], ["F", "2i", 0.1096, 0.0691, 0.8459], ["F", "2i", 0.1492, 0.1808, 0.5941], ["F", "2i", 0.2149, 0.386, 0.8942], ["F", "2i", 0.2837, 0.5905, 0.5946], ["F", "2i", 0.3951, 0.6865, 0.2478], ["F", "2i", 0.4367, 0.7954, 0.9973], ["F", "2i", 0.5048, 0.0045, 0.2964]], "relaxed_in": "r²SCAN", "starting_structure": "a guess, made by putting other elements into another crystal's structure, and relaxing or resizing it with learned potentials"}, "ground_state": {"method": "r²SCAN", "program": "our DFT code", "energy_above_hull_meV_per_atom": 0, "magnetic_order": "none"}, "notes_on_the_results": {"notes": ["VASP then ran HSE06 on two of the defect's structures and on the perfect cell, with the atoms held. Those are the states that were stable in r²SCAN or might become so, and the hybrid hasn't tested any other charge. The valence-band top is the perfect cell's highest level, moved by r²SCAN's step from its k-point to the true top, and the gap of 8.7 eV is HSE06's by our DFT code.", "As the Fermi level rises through the gap, the defect's charge goes from 0 to −1. (0/−1) lies 1.43 eV above the valence-band top and 7.26 eV below the conduction-band bottom. No positive state was found to be stable in the gap (but no starting structure put a second hole into the first one's distortion).", "Counting from the valence-band top, the study from r²SCAN's energies, in the same gap, has (0/−1) at 2.80 eV. That study's energy at a charge of 0 isn't plain r²SCAN's, whose self-interaction tends to spread a carrier. The trapped hole's energy is taken from its orbital, as calculated in the same structure without that carrier.", "At a charge of −1, it has 9 F at 2.59 to 3.18 Å, where Ba had 9 F at 2.52 to 3.06 Å. At a charge of 0, with one unpaired electron and 98% of the atoms' spin on two F, it has 11 F at 2.60 to 3.15 Å, where Ba had 10 F at 2.52 to 3.11 Å, and lies 0.3 Å off the site.", "With self-interaction taken out, the study in r²SCAN traps a hole 2.80 eV from the valence-band top, at a charge of 0. Methods can differ by half an eV or more on such a carrier, even on one structure.", "HSE06 often makes so wide a gap too narrow, by a few tenths of an eV or, in the widest, by over 2 eV, so levels may lie further from one edge or both than is given, and one just inside the true gap may be missed."]}, "run_times": {"this_property": ["Our DFT code, r²SCAN single point (18 atoms, 45 k-points): 16 s on 4 vCPUs (Intel Xeon).", "Our DFT code, HSE06 single point (18 atoms, 24 k-points): 69 s on 16 vCPUs (Intel Xeon).", "Our DFT code, r²SCAN single point with band energies (18 atoms, 96 k-points, bands at 4 k-points): 17 s on 16 vCPUs (Intel Xeon).", "Our DFT code, r²SCAN DFPT Γ-point phonons, permittivity and Born charges with their ground state (18 atoms, 45 k-points, further k-points of its own for the field's response): 32 s on 16 vCPUs (AMD EPYC).", "pydefect, finite-size charge corrections, 20 runs: 2 to 3 s each on 4 vCPUs, summing to 46 s.", "Its runs, timed or not, include those on the perfect crystal, and the semilocal search for the defect's structures."]}}